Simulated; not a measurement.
{"formula": "YPtAl2", "space_group": "Cmcm", "property": "plasma frequency and Fermi velocity", "method": {"name": "r²SCAN", "program": "The DFT code and BoltzTraP2 26.3.1", "known_error": "In our tests on 28 metals, its plasma frequencies missed the measured ones by 13% in the median and were mostly too high, most of all in the magnets Fe and FeSn, at 1.7 and 2.6 times the measured."}, "notes": ["BoltzTraP2 interpolated the bands from 630 irreducible k-points. The sums over the Fermi surface are at 300 K, without spin–orbit coupling. The plasma frequency is Drude's, unscreened. All electrons are taken to have one mean free path λ, which isn't calculated. Correlations that make electrons heavier are left out."], "structure": {"cell": {"a": 4.228, "b": 10.358, "c": 6.949}, "sites": [["Y", "4c", 0, 0.0683, 0.25], ["Pt", "4c", 0, 0.7874, 0.25], ["Al", "8f", 0, 0.3506, 0.0544]], "relaxed_in": "r²SCAN", "starting_structure": "a calculated one from the Alexandria database"}, "values": {"plasma_frequency_eV": 4.08, "rms_fermi_velocity_1e5_m_per_s": 6.12, "resistivity_times_mean_free_path_1e-16_ohm_m2": 19.1, "lowest_plasma_frequency_eV": 3.16, "highest_plasma_frequency_eV": 5.07, "resistivity_times_mean_free_path_along_best_axis_1e-16_ohm_m2": 12.6, "resistivity_times_mean_free_path_along_worst_axis_1e-16_ohm_m2": 29.3}, "ground_state": {"method": "r²SCAN", "program": "dft", "energy_above_hull_meV_per_atom": 0, "magnetic_order": "none"}, "notes_on_the_results": {"notes": ["The plasma frequency is 5.07 eV along a, 3.77 along b and 3.16 along c, with a root mean square of 4.08. On their own k-mesh, these sums have 0.32 states per eV and atom at the Fermi level.", "The resistivity times λ is 12.6 × 10⁻¹⁶ Ω m² along a, 23.1 along b and 29.3 along c, with a harmonic mean of 19.1."]}, "run_times": {"this_property": ["r²SCAN single point with band energies (8 atoms, 288 k-points, bands at 102 k-points): 20 s on 4 vCPUs (AMD EPYC).", "r²SCAN single point with band energies, 4 runs (8 atoms, 288 k-points): from 10 s (bands at 261 k-points) to 23 s (bands at 630 k-points) on 16 vCPUs (AMD EPYC), summing to 60 s.", "BoltzTraP2, band interpolation and Boltzmann transport, 3 runs (8 atoms, 4 bands): from 6 s (102 irreducible k-points) to 7 s (261 irreducible k-points) on 4 vCPUs (Intel Xeon), summing to 19 s.", "Together these used 19 vCPU-minutes."]}}